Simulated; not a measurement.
{"subject": "A step of wet etching: the Si–N bond of Si(NHSiH₃)₂(NH₂)–NH₂, attacked in water by F⁻, with 3 further water molecules", "context": "The cluster is a free molecule that stands for one site of silicon nitride, with no lattice to hold it. The etchant is met in ammonium fluoride and buffered HF. Clusters and etchants are crossed systematically, so this needn't be a workable etch, and one step's rate isn't a film's etch rate.", "cluster_smiles": "N[Si:1](N[SiH3])(N[SiH3])[NH2:2]", "etchant_smiles": "[F-:3]", "numbered_atoms": "1 is the centre, 2 leaves it, and 3 or an atom like it attacks. Protons on N, O, S and halogens are free to move, so the names are of the starting forms.", "total_charge": -1, "method": {"search": "A learned potential (OrbMol-v2), with a correction for the solvent that we fitted to DFT, searched at random for the complexes, intermediates and saddles, with protons passing directly or by way of the other molecules. It kept only paths on which the named etchant breaks the named bond, though a water may bind the centre too, and which leave the cluster's other bonds whole. So an attack by another of the molecules, on another bond or on a capping group may be faster. Most of that search ran on a quicker network that we taught to copy the potential, which then refined the lowest. All structures are closed shells, so no path by way of radicals, or of the solid's own electrons and holes, was searched.", "structures_and_vibrations": "B3LYP-D4 in PySCF, in a C-PCM continuum of water with SMD's radii (but at least 2 Å for metals), then converged the lowest candidates, followed each saddle downhill to both its ends by relaxations in short steps, and gave the vibrations, by differences of its forces. Its basis is def2-SVP on H to F, and def2-TZVP on heavier atoms without the main groups' f functions, with diffuse functions on N, chalcogens and halogens. Every structure, vibration and energy here is from DFT or beyond. ", "energies": "Final energies are single points by PySCF, in the def2-TZVPD basis with density fitting, in SMD's continuum of water at 25 °C, with SMD18's radii for Br and I and at least 2 Å for each metal. Elements past Kr have def2's scalar-relativistic core potentials, and there is no other relativity, no spin–orbit coupling and no counterpoise correction. The second continuum is C-PCM, with 1.2 times the van der Waals radii (1.32 Å for H, and at least 2.4 Å for metals) and no surface tensions. The values in a vacuum are on the same structures. There most ions with two or more negative charges don't bind their last electrons, which only the basis holds in. CCSD(T) is a composite estimate of its basis limit in a vacuum, with ωB97M-V's solvation energy added: Hartree–Fock in quadruple zeta, MP2's correlation extrapolated from triple and quadruple zeta (both by PySCF), and Psi4's DLPNO-CCSD(T) less its local MP2 in triple zeta, with its normal cut-offs, but for a tight one on pairs and looser ones on triples. The bases are jun-cc-pV(n+d)Z for H, B to F and Al to Cl, cc-pwCVnZ for the d block, and aug-cc-pwCVnZ less its highest diffuse shell for the heavier p block, with core potentials from Cu on. The d block's outer cores and the heavier p block's d shells are correlated, and other cores are frozen. On 14 small reactions of ours, the local approximation was 0.014 eV (0.6% of their mean size) from canonical CCSD(T) on average, and at most 0.04 eV (3%), and bound every complex a little too weakly.", "charges_and_bond_orders": "Charges, Wiberg's bond orders (both in intrinsic atomic orbitals) and frontier levels are ωB97M-V's in SMD. Atoms are numbered by their lines in that point's own structure, and angles are in degrees.", "free_energies": "A free energy adds to each method's energy the zero-point and thermal terms of a rigid rotor and harmonic oscillator, with Grimme's free-rotor entropy for soft modes, at 1 mol/L. Each state is the lowest arrangement that was found for it, with no symmetry number or entropy of conformers, so values are for one bond. Changes of conformer and of hydrogen bonds, the moves of protons away from an intermediate's centre or within the reactants' and products' complexes, and a metal's uptake of water are all taken to be fast.", "barriers_and_rates": "The barrier is the largest rise in free energy along the path, from the separate reactants, their complex, or any intermediate that is reached before that rise's top. B3LYP-D4, with estimated thermal terms, judges which minima off the path are so reached. But where such a minimum seemed deep enough to raise the barrier, and its way in lay within about 30 kJ/mol of that top, ωB97M-V at 25 °C settles it for all methods. Every method's barrier is along the path that is lowest by ωB97M-V, which needn't be its own lowest. Rates are Eyring's, with no tunnelling or recrossing. The continuum is that of pure water at 25 °C at every temperature, which is a rough stand-in for a hot or concentrated bath, and its own entropy is counted in the energy. Bringing molecules together costs a gas's entropy here, so a barrier from the separate reactants probably grows too fast with temperature, by roughly 15 kJ/mol in 100 K, and these rates give no reliable activation energy."}, "known_errors": "These calculations missed their check against measurements, in every method. On 31 measured rates of molecules in water, ωB97M-V's barriers are 13 kJ/mol (17%) off on average, which is over a hundredfold in rate. It orders 49 of 53 clearly different pairs of molecules' rates rightly, but its differences are about as far off as the measured ones are large. Against 19 etch rates of Si, Ge and their compounds, each taken as one site's barrier, it's 27 kJ/mol (30%) off, and orders only 16 of 21 clear pairs rightly, so it doesn't predict selectivities. Its 22 activation energies are 30 kJ/mol (51%) too low on average. No molecule tested an oxidation, fluoride's attack on Si, or any bond of Si or Ge but Si–O, and nothing tested HfO₂, ZrO₂, a low-k film or any III–V compound but AlN. For Si–N bonds, ωB97M-V's barriers are 38 kJ/mol (40%) too low on average against six etch rates of silicon nitride, and they wrongly make it faster than silica in dilute HF. In our own tests, three new searches in place of the one, with an earlier and less thorough way of following them up, moved 102 barriers by 4 kJ/mol (6%) on average, 13 of them by over 10, and by at most 26. Converging and vibrating the structures again in a triple-zeta basis on every atom moved 21 smaller cases' barriers by 1.2 kJ/mol (1.4%) on average, and by at most 4. The forces leave out the grid's response. Adding it, on a finer grid, moved 34 structures' free energies by 0.3 kJ/mol on average (0.4% of a typical barrier), and by at most 3.", "separate_reactants": {"about": "The zero of every level is the cluster alone at 1 mol/L, and the etchant together with its waters at 1 mol/L, each in the continuum.", "cluster": {"centre": "Si2", "centre's_charge": 1.74, "centre's_neighbours": [{"atoms": "Si2–N3", "group": "NH₂, which leaves", "length_ang": 1.723, "bond_order": 0.78, "charge": -1.05, "hydrogen_bonds_accepted": 0}, {"atoms": "Si2–N1", "group": "NH₂", "length_ang": 1.717, "bond_order": 0.82, "charge": -1.05, "hydrogen_bonds_accepted": 0, "angle_from_the_leaving_atom": 124}, {"atoms": "Si2–N4", "group": "NH(Si)", "length_ang": 1.727, "bond_order": 0.76, "charge": -1.2, "hydrogen_bonds_accepted": 0, "angle_from_the_leaving_atom": 103}, {"atoms": "Si2–N6", "group": "NH(Si)", "length_ang": 1.727, "bond_order": 0.76, "charge": -1.2, "hydrogen_bonds_accepted": 0, "angle_from_the_leaving_atom": 103}], "highest_filled_eV": -9.36, "lowest_empty_eV": 0.837}, "etchant_with_its_waters": {"molecules": "F⁻ + 3 H₂O", "highest_filled_eV": -11.043, "imaginary_modes_counted_as_real_per_cm": ["44i"]}}, "mechanism": "associative: the centre takes a new group, and the bond breaks afterwards", "lowest_path_found": [{"point": "the reactants' complex", "molecules": "Si₃H₁₂N₄ + F⁻ + 3 H₂O", "free_energy_at_25_C_kJ_per_mol": {"ωB97M-V": 26.3, "PBE0-D3(BJ)": 20.0, "r²SCAN-D4": 19.6, "LC-ωPBE-D3(BJ)": 27.1, "CCSD(T)": 29.1, "ωB97M-V in C-PCM": 33.3}, "energy_without_thermal_terms_by_ωB97M-V_kJ_per_mol": -42.2, "centre": "Si2", "centre's_charge": 1.75, "centre's_neighbours": [{"atoms": "Si2–N7", "group": "NH₂, which leaves", "length_ang": 1.733, "bond_order": 0.78, "charge": -1.02, "hydrogen_bonds_accepted": 1}, {"atoms": "Si2–N1", "group": "NH₂", "length_ang": 1.73, "bond_order": 0.78, "charge": -1.02, "hydrogen_bonds_accepted": 1, "angle_from_the_leaving_atom": 105}, {"atoms": "Si2–N3", "group": "NH(Si)", "length_ang": 1.713, "bond_order": 0.79, "charge": -1.2, "hydrogen_bonds_accepted": 0, "angle_from_the_leaving_atom": 111}, {"atoms": "Si2–N5", "group": "NH(Si)", "length_ang": 1.734, "bond_order": 0.74, "charge": -1.19, "hydrogen_bonds_accepted": 0, "angle_from_the_leaving_atom": 112}], "imaginary_modes_counted_as_real_per_cm": ["15i"]}, {"point": "saddle 1", "what": "Between the two ends of its descents, Si2–F8 forms.", "unstable_mode_per_cm": "125i", "that_mode_mostly_changes": ["Si2–F8"], "free_energy_at_25_C_kJ_per_mol": {"ωB97M-V": 53.8, "PBE0-D3(BJ)": 58.5, "r²SCAN-D4": 50.2, "LC-ωPBE-D3(BJ)": 60.2, "CCSD(T)": 61.3, "ωB97M-V in C-PCM": 56.5}, "energy_without_thermal_terms_by_ωB97M-V_kJ_per_mol": -19.5, "centre": "Si2", "centre's_charge": 1.72, "centre's_neighbours": [{"atoms": "Si2–N7", "group": "NH₂, which leaves", "length_ang": 1.733, "bond_order": 0.8, "charge": -1.03, "hydrogen_bonds_accepted": 0}, {"atoms": "Si2–N1", "group": "NH₂", "length_ang": 1.76, "bond_order": 0.72, "charge": -1.0, "hydrogen_bonds_accepted": 1, "angle_from_the_leaving_atom": 122}, {"atoms": "Si2–N3", "group": "NH(Si)", "length_ang": 1.78, "bond_order": 0.66, "charge": -1.19, "hydrogen_bonds_accepted": 0, "angle_from_the_leaving_atom": 99}, {"atoms": "Si2–N5", "group": "NH(Si)", "length_ang": 1.739, "bond_order": 0.74, "charge": -1.18, "hydrogen_bonds_accepted": 0, "angle_from_the_leaving_atom": 117}, {"atoms": "Si2–F8", "group": "F", "length_ang": 2.206, "bond_order": 0.21, "charge": -0.67, "hydrogen_bonds_accepted": 2, "angle_from_the_leaving_atom": 82}]}, {"point": "intermediate 1", "what": "an adduct", "molecules": "Si₃H₁₂N₄F⁻ + 3 H₂O", "free_energy_at_25_C_kJ_per_mol": {"ωB97M-V": 43.6, "PBE0-D3(BJ)": 47.8, "r²SCAN-D4": 35.4, "LC-ωPBE-D3(BJ)": 53.0, "CCSD(T)": 47.5, "ωB97M-V in C-PCM": 44.1}, "energy_without_thermal_terms_by_ωB97M-V_kJ_per_mol": -41.9, "centre": "Si2", "centre's_charge": 1.72, "centre's_neighbours": [{"atoms": "Si2–N7", "group": "NH₂, which leaves", "length_ang": 1.775, "bond_order": 0.7, "charge": -0.98, "hydrogen_bonds_accepted": 1}, {"atoms": "Si2–N1", "group": "NH₂", "length_ang": 1.827, "bond_order": 0.63, "charge": -1.0, "hydrogen_bonds_accepted": 1, "angle_from_the_leaving_atom": 92}, {"atoms": "Si2–N3", "group": "NH(Si)", "length_ang": 1.754, "bond_order": 0.73, "charge": -1.18, "hydrogen_bonds_accepted": 0, "angle_from_the_leaving_atom": 118}, {"atoms": "Si2–N5", "group": "NH(Si)", "length_ang": 1.753, "bond_order": 0.73, "charge": -1.17, "hydrogen_bonds_accepted": 0, "angle_from_the_leaving_atom": 120}, {"atoms": "Si2–F8", "group": "F", "length_ang": 1.882, "bond_order": 0.34, "charge": -0.62, "hydrogen_bonds_accepted": 1, "angle_from_the_leaving_atom": 85}]}, {"point": "saddle 2", "what": "Between the two ends of its descents, H27 moves from O10 to N7.", "unstable_mode_per_cm": "872i", "that_mode_mostly_changes": ["N7–H27", "O10–H27"], "free_energy_at_25_C_kJ_per_mol": {"ωB97M-V": 43.0, "PBE0-D3(BJ)": 40.1, "r²SCAN-D4": 26.9, "LC-ωPBE-D3(BJ)": 47.8, "CCSD(T)": 47.5, "ωB97M-V in C-PCM": 40.4}, "energy_without_thermal_terms_by_ωB97M-V_kJ_per_mol": -28.5, "note": "By ωB97M-V, with the thermal terms, it lies under a neighbouring minimum, and so is no barrier from that side.", "centre": "Si2", "centre's_charge": 1.74, "centre's_neighbours": [{"atoms": "Si2–N7", "group": "NH₂, which leaves", "length_ang": 1.884, "bond_order": 0.55, "charge": -0.91, "hydrogen_bonds_accepted": 1}, {"atoms": "Si2–N1", "group": "NH₂", "length_ang": 1.766, "bond_order": 0.72, "charge": -1.01, "hydrogen_bonds_accepted": 1, "angle_from_the_leaving_atom": 91}, {"atoms": "Si2–N3", "group": "NH(Si)", "length_ang": 1.752, "bond_order": 0.72, "charge": -1.18, "hydrogen_bonds_accepted": 0, "angle_from_the_leaving_atom": 92}, {"atoms": "Si2–N5", "group": "NH(Si)", "length_ang": 1.757, "bond_order": 0.72, "charge": -1.18, "hydrogen_bonds_accepted": 0, "angle_from_the_leaving_atom": 95}, {"atoms": "Si2–F8", "group": "F", "length_ang": 1.8, "bond_order": 0.4, "charge": -0.64, "hydrogen_bonds_accepted": 0, "angle_from_the_leaving_atom": 178}], "other_changing_bonds": [{"atoms": "N7–H27", "length_ang": 1.354, "bond_order": 0.39}, {"atoms": "O10–H27", "length_ang": 1.174, "bond_order": 0.47}], "other_imaginary_modes_counted_as_real_per_cm": ["21i"]}, {"point": "intermediate 2", "what": "an adduct", "molecules": "Si₃H₁₃N₄F + OH⁻ + 2 H₂O", "free_energy_at_25_C_kJ_per_mol": {"ωB97M-V": 33.2, "PBE0-D3(BJ)": 32.9, "r²SCAN-D4": 20.9, "LC-ωPBE-D3(BJ)": 38.7, "CCSD(T)": 37.1, "ωB97M-V in C-PCM": 34.5}, "energy_without_thermal_terms_by_ωB97M-V_kJ_per_mol": -47.4, "centre": "Si2", "centre's_charge": 1.75, "centre's_neighbours": [{"atoms": "Si2–N7", "group": "NH₃, which leaves", "length_ang": 1.978, "bond_order": 0.45, "charge": -0.78, "hydrogen_bonds_accepted": 0}, {"atoms": "Si2–N1", "group": "NH₂", "length_ang": 1.754, "bond_order": 0.74, "charge": -1.01, "hydrogen_bonds_accepted": 1, "angle_from_the_leaving_atom": 89}, {"atoms": "Si2–N3", "group": "NH(Si)", "length_ang": 1.741, "bond_order": 0.74, "charge": -1.19, "hydrogen_bonds_accepted": 0, "angle_from_the_leaving_atom": 90}, {"atoms": "Si2–N5", "group": "NH(Si)", "length_ang": 1.747, "bond_order": 0.73, "charge": -1.18, "hydrogen_bonds_accepted": 0, "angle_from_the_leaving_atom": 91}, {"atoms": "Si2–F8", "group": "F", "length_ang": 1.751, "bond_order": 0.44, "charge": -0.63, "hydrogen_bonds_accepted": 0, "angle_from_the_leaving_atom": 179}]}, {"point": "saddle 3", "what": "Between the two ends of its descents, Si2–N7 breaks.", "unstable_mode_per_cm": "120i", "that_mode_mostly_changes": ["Si2–N7"], "free_energy_at_25_C_kJ_per_mol": {"ωB97M-V": 58.9, "PBE0-D3(BJ)": 60.7, "r²SCAN-D4": 51.2, "LC-ωPBE-D3(BJ)": 69.4, "CCSD(T)": 65.6, "ωB97M-V in C-PCM": 58.4}, "energy_without_thermal_terms_by_ωB97M-V_kJ_per_mol": -7.8, "centre": "Si2", "centre's_charge": 1.81, "centre's_neighbours": [{"atoms": "Si2–N7", "group": "NH₃, which leaves", "length_ang": 2.657, "bond_order": 0.14, "charge": -0.84, "hydrogen_bonds_accepted": 0}, {"atoms": "Si2–N1", "group": "NH₂", "length_ang": 1.723, "bond_order": 0.8, "charge": -1.01, "hydrogen_bonds_accepted": 1, "angle_from_the_leaving_atom": 80}, {"atoms": "Si2–N3", "group": "NH(Si)", "length_ang": 1.708, "bond_order": 0.79, "charge": -1.21, "hydrogen_bonds_accepted": 0, "angle_from_the_leaving_atom": 82}, {"atoms": "Si2–N5", "group": "NH(Si)", "length_ang": 1.721, "bond_order": 0.77, "charge": -1.18, "hydrogen_bonds_accepted": 0, "angle_from_the_leaving_atom": 81}, {"atoms": "Si2–F8", "group": "F", "length_ang": 1.671, "bond_order": 0.54, "charge": -0.62, "hydrogen_bonds_accepted": 0, "angle_from_the_leaving_atom": 173}], "other_imaginary_modes_counted_as_real_per_cm": ["39i"]}, {"point": "the products' complex", "molecules": "Si₃H₁₁N₃OF⁻ + NH₃ + 2 H₂O", "free_energy_at_25_C_kJ_per_mol": {"ωB97M-V": -3.4, "PBE0-D3(BJ)": 2.4, "r²SCAN-D4": -11.0, "LC-ωPBE-D3(BJ)": 8.1, "CCSD(T)": -0.1, "ωB97M-V in C-PCM": -3.4}, "energy_without_thermal_terms_by_ωB97M-V_kJ_per_mol": -90.6, "centre": "Si2", "centre's_charge": 1.77, "centre's_neighbours": [{"atoms": "Si2–N7", "group": "NH₃, which leaves", "length_ang": 4.341, "bond_order": 0, "charge": -0.85, "hydrogen_bonds_accepted": 1}, {"atoms": "Si2–N1", "group": "NH₂", "length_ang": 1.768, "bond_order": 0.71, "charge": -1.0, "hydrogen_bonds_accepted": 1}, {"atoms": "Si2–N3", "group": "NH(Si)", "length_ang": 1.767, "bond_order": 0.69, "charge": -1.16, "hydrogen_bonds_accepted": 1}, {"atoms": "Si2–N5", "group": "NH(Si)", "length_ang": 1.754, "bond_order": 0.72, "charge": -1.18, "hydrogen_bonds_accepted": 0}, {"atoms": "Si2–F8", "group": "F", "length_ang": 1.819, "bond_order": 0.38, "charge": -0.64, "hydrogen_bonds_accepted": 1}, {"atoms": "Si2–O10", "group": "OH", "length_ang": 1.759, "bond_order": 0.58, "charge": -0.97, "hydrogen_bonds_accepted": 0}]}], "barrier": {"at_25_C_kJ_per_mol": {"ωB97M-V": 58.9, "PBE0-D3(BJ)": 60.7, "r²SCAN-D4": 51.2, "LC-ωPBE-D3(BJ)": 69.4, "CCSD(T)": 65.6, "ωB97M-V in C-PCM": 58.4}, "range_over_the_methods_kJ_per_mol": 18.2, "that_range_as_percent_of_ωB97M-V's_barrier": 31, "by_ωB97M-V_it_runs": "from the separate reactants to saddle 3", "its_parts_by_ωB97M-V_kJ_per_mol": {"energy_in_a_vacuum": -44.1, "the_continuum": 36.3, "zero_point_energy": 8.2, "thermal_enthalpy": -2.7, "minus_T_times_entropy": 61.2}, "the_same_rise_by_the_structures'_B3LYP-D4_kJ_per_mol": 68.5}, "rates": [{"celsius": 25, "barrier_by_ωB97M-V_kJ_per_mol": 58.9, "log10_of_the_rate_per_second_with_1_mol_per_L_of_etchant": {"ωB97M-V": 2.5, "PBE0-D3(BJ)": 2.2, "r²SCAN-D4": 3.8, "LC-ωPBE-D3(BJ)": 0.6, "CCSD(T)": 1.3, "ωB97M-V in C-PCM": 2.6}, "log10_of_the_dilute_rate_constant_from_the_separate_reactants_by_ωB97M-V_L_per_mol_s": 2.5}, {"celsius": 80, "barrier_by_ωB97M-V_kJ_per_mol": 70.1, "log10_of_the_rate_per_second_with_1_mol_per_L_of_etchant": {"ωB97M-V": 2.5, "PBE0-D3(BJ)": 2.2, "r²SCAN-D4": 3.6, "LC-ωPBE-D3(BJ)": 0.9, "CCSD(T)": 1.5, "ωB97M-V in C-PCM": 2.6}}], "net_reaction": {"about": "That bond's reaction with the neutral reagent, between separate molecules in the continuum with no explicit water, each at 1 mol/L but for water, which is pure. Against eight measured equilibria, ωB97M-V's net reactions are 28 kJ/mol (109%) too favourable for the four in which HF replaces a borate's OH, and 6 (47%) off on average for the rest. Against the NBS tables (Wagman et al., J. Phys. Chem. Ref. Data 11, Suppl. 2, 1982), ωB97M-V in SMD hydrates a lone HF 14 kJ/mol (43%) too weakly, and a water 4 kJ/mol (16%) too strongly, which by itself makes the side with HF too high.", "smiles": "F + N[Si](N)(N[SiH3])N[SiH3] >> N + N[Si](F)(N[SiH3])N[SiH3]", "free_energy_at_25_C_kJ_per_mol": {"ωB97M-V": -92.9, "PBE0-D3(BJ)": -88.8, "r²SCAN-D4": -96.0, "LC-ωPBE-D3(BJ)": -90.0, "CCSD(T)": -91.0, "ωB97M-V in C-PCM": -95.4}, "energy_without_thermal_terms_by_ωB97M-V_kJ_per_mol": -88.1}, "other_saddles_or_held_points": {"about": "These are the structures' own B3LYP-D4 energies, with no thermal terms, above the reactants' complex. None is on the paths above.", "list": [{"between": ["intermediate 1", "an adduct"], "is_a_saddle": true, "energy_kJ_per_mol": 35.1, "changing_bonds_ang": ["N–H 1.29", "O–H 1.23"]}, {"between": ["the products' complex", "an adduct"], "is_a_saddle": true, "energy_kJ_per_mol": 57.6, "changing_bonds_ang": ["Si–N 2.48"]}, {"between": ["intermediate 2", "an adduct"], "is_a_saddle": true, "energy_kJ_per_mol": 58.7, "changing_bonds_ang": ["N–H 1.34", "O–H 1.19"]}]}, "starts_in_the_search": 9549, "series": ["Si–NH₂, with NH₂ or NHSiH₃ on the centre, in which what changes is the number of NHSiH₃ groups on the centre", "Si(NHSiH₃)₂(NH₂)–NH₂ with each etchant"], "structures_ang": {"the separate cluster": ["N -2.078 -1.458 -0.126", "Si -0.740 -0.382 -0.084", "N -0.831 1.268 -0.572", "N 0.408 -1.050 -1.188", "Si 1.712 -0.251 -1.990", "N -0.308 -0.267 1.584", "Si 0.581 0.983 2.375", "H -2.837 -1.350 0.543", "H -2.434 -1.792 -1.020", "H -0.946 1.498 -1.558", "H -1.343 1.936 0.000", "H 0.391 -2.064 -1.290", "H 2.580 0.507 -1.050", "H 2.537 -1.284 -2.667", "H 1.243 0.717 -3.017", "H -0.499 -1.092 2.153", "H 1.868 1.288 1.695", "H -0.177 2.261 2.452", "H 0.874 0.532 3.760"], "the reactants' complex": ["N -1.007 -1.283 1.338", "Si -0.075 0.156 1.100", "N 0.113 0.440 -0.579", "Si -0.349 1.866 -1.428", "N -0.829 1.576 1.750", "Si -2.503 1.952 1.930", "N 1.455 -0.160 1.850", "F 1.439 -1.730 -2.013", "O 0.940 -0.880 -4.402", "O 0.073 -3.328 -0.404", "O 3.195 -1.462 -0.052", "H -1.088 -1.630 2.295", "H -1.933 -1.295 0.910", "H 0.568 -0.298 -1.136", "H -0.026 1.665 -2.864", "H -1.804 2.159 -1.319", "H 0.366 3.086 -0.963", "H -0.183 2.282 2.107", "H -3.285 1.003 1.100", "H -2.787 3.342 1.487", "H -2.980 1.836 3.336", "H 2.060 0.651 1.991", "H 1.430 -0.689 2.724", "H 1.132 -1.199 -3.475", "H 0.578 0.010 -4.283", "H -0.282 -2.672 0.241", "H 0.581 -2.770 -1.045", "H 2.612 -1.055 0.634", "H 2.590 -1.573 -0.828"], "saddle 1": ["N -0.842 -0.035 1.809", "Si 0.422 -0.016 0.584", "N 0.728 1.737 0.569", "Si 2.158 2.579 0.142", "N -0.137 -0.197 -1.053", "Si -0.618 1.097 -2.072", "N 2.029 -0.569 0.923", "F -0.007 -2.180 0.602", "O -2.574 -2.539 0.002", "O -3.321 0.169 0.625", "O 1.426 -3.492 -1.140", "H -0.729 0.670 2.538", "H -0.990 -0.940 2.252", "H -0.029 2.328 0.912", "H 2.792 2.010 -1.076", "H 3.213 2.563 1.200", "H 1.831 4.008 -0.117", "H -0.410 -1.129 -1.355", "H -1.220 0.490 -3.293", "H -1.656 1.988 -1.476", "H 0.490 1.978 -2.524", "H 2.175 -1.563 1.076", "H 2.578 -0.029 1.589", "H -1.615 -2.436 0.223", "H -2.937 -1.638 0.133", "H -2.407 0.182 1.048", "H -3.257 0.779 -0.125", "H 2.022 -2.829 -1.520", "H 0.884 -2.986 -0.476"], "intermediate 1": ["N -0.895 2.073 -0.531", "Si -0.514 0.466 0.252", "N -1.763 0.454 1.484", "Si -1.995 -0.700 2.733", "N -0.767 -0.428 -1.233", "Si -0.948 -2.122 -1.441", "N 1.117 0.992 0.715", "F -0.019 -1.201 0.972", "O 2.782 0.282 -1.311", "O 2.527 -2.058 0.434", "O 1.018 2.384 -2.508", "H -1.821 2.109 -0.961", "H -0.851 2.869 0.108", "H -2.387 1.258 1.495", "H -0.835 -0.863 3.653", "H -2.380 -2.062 2.273", "H -3.129 -0.208 3.573", "H -0.985 0.133 -2.054", "H -1.447 -2.338 -2.831", "H 0.304 -2.915 -1.321", "H -1.944 -2.746 -0.529", "H 1.234 1.999 0.821", "H 1.511 0.533 1.534", "H 3.638 0.708 -1.151", "H 2.774 -1.387 -0.233", "H 1.605 -1.809 0.662", "H 2.189 0.579 -0.541", "H 0.309 2.298 -1.794", "H 1.671 1.700 -2.270"], "saddle 2": ["N 0.974 1.038 -1.495", "Si -0.313 0.726 -0.328", "N 0.032 -0.232 1.098", "Si 0.720 0.327 2.565", "N -1.851 1.564 -0.463", "Si -2.234 3.106 0.188", "N -0.875 -0.796 -1.286", "F 0.275 2.148 0.607", "O 0.385 -3.681 1.264", "O 0.799 -2.686 -1.187", "O 2.923 -0.950 -0.989", "H 0.812 0.745 -2.458", "H 1.352 1.984 -1.499", "H -0.096 -1.240 1.035", "H -0.117 1.307 3.309", "H 2.077 0.928 2.436", "H 0.873 -0.862 3.456", "H -2.597 1.099 -0.975", "H -2.161 3.191 1.672", "H -1.416 4.227 -0.351", "H -3.650 3.400 -0.183", "H -1.735 -1.185 -0.890", "H -1.103 -0.580 -2.260", "H 1.087 -3.291 1.805", "H 0.558 -3.343 0.340", "H 0.658 -3.279 -1.939", "H 0.017 -1.814 -1.276", "H 2.274 -1.690 -1.075", "H 2.332 -0.161 -1.120"], "intermediate 2": ["N 0.971 1.064 -1.506", "Si -0.245 0.805 -0.269", "N 0.146 -0.179 1.113", "Si 0.830 0.375 2.587", "N -1.832 1.521 -0.414", "Si -2.312 3.054 0.203", "N -0.850 -0.807 -1.243", "F 0.308 2.223 0.597", "O -0.104 -3.350 1.076", "O 1.083 -2.824 -1.148", "O 2.963 -0.967 -1.061", "H 0.773 0.757 -2.457", "H 1.376 1.997 -1.540", "H 0.005 -1.190 1.067", "H -0.023 1.339 3.333", "H 2.169 1.010 2.443", "H 1.009 -0.817 3.464", "H -2.563 1.002 -0.895", "H -2.208 3.174 1.682", "H -1.565 4.202 -0.379", "H -3.747 3.240 -0.153", "H -1.664 -1.232 -0.790", "H -1.138 -0.600 -2.203", "H 0.581 -3.599 1.712", "H 0.391 -3.207 0.189", "H 1.079 -3.514 -1.827", "H -0.115 -1.563 -1.293", "H 2.313 -1.732 -1.117", "H 2.368 -0.185 -1.170"], "saddle 3": ["N 0.276 0.998 -1.724", "Si -0.775 0.620 -0.411", "N -0.592 -0.946 0.245", "Si -1.147 -1.446 1.794", "N -1.351 1.759 0.743", "Si -2.931 2.451 0.840", "N 1.490 1.056 0.908", "F -2.184 0.543 -1.305", "O 3.362 -1.269 -0.097", "O 1.406 -2.762 -0.844", "O 0.957 -1.474 -3.093", "H -0.156 1.516 -2.489", "H 1.188 1.393 -1.514", "H 0.080 -1.601 -0.196", "H -0.941 -2.912 1.913", "H -2.591 -1.150 1.982", "H -0.432 -0.799 2.932", "H -0.684 2.081 1.439", "H -3.283 3.270 -0.351", "H -3.996 1.425 0.993", "H -2.956 3.334 2.034", "H 2.153 0.346 0.578", "H 1.969 1.959 0.867", "H 3.785 -0.974 -0.916", "H 1.565 -3.716 -0.852", "H 2.609 -1.902 -0.401", "H 1.326 0.859 1.897", "H 1.139 -2.047 -2.281", "H 0.713 -0.609 -2.689"], "the products' complex": ["N -1.315 -0.132 -1.384", "Si 0.243 0.638 -1.058", "N 0.489 1.591 0.410", "Si 1.376 1.053 1.791", "N 1.624 0.186 -2.040", "Si 2.570 -1.240 -1.906", "N -1.257 -2.147 1.916", "F 0.631 -0.815 -0.035", "O -3.079 -0.373 0.786", "O -0.138 2.104 -1.952", "O -2.113 2.075 1.646", "H -1.281 -1.148 -1.455", "H -1.827 0.232 -2.187", "H 0.563 2.592 0.232", "H 0.618 0.104 2.642", "H 1.643 2.261 2.625", "H 2.699 0.441 1.496", "H 1.866 0.817 -2.801", "H 3.543 -1.231 -3.038", "H 1.792 -2.504 -2.026", "H 3.376 -1.347 -0.660", "H -0.485 -1.824 1.324", "H -0.956 -2.047 2.887", "H -2.531 -1.039 1.291", "H -1.379 -3.147 1.745", "H -2.511 -0.215 -0.020", "H -0.349 1.945 -2.882", "H -2.574 1.226 1.442", "H -1.239 1.945 1.211"]}, "run_times": ["search by a learned potential (OrbMol-v2) plus a model of solvation (29 atoms): 972 s on 32 vCPUs (AMD EPYC).", "convergence of saddles, with the descents to their ends, by B3LYP-D4 in C-PCM water, in PySCF, 6 runs (29 atoms): 393 to 1,032 s each on 8 vCPUs (AMD EPYC, Intel Xeon).", "relaxation of the lowest candidates by B3LYP-D4 in C-PCM water, in PySCF, 7 runs (17 to 29 atoms): 163 to 506 s each on 8 vCPUs (AMD EPYC, Intel Xeon).", "vibrations by B3LYP-D4 in C-PCM water, in PySCF, 7 runs (29 atoms): 475 to 731 s each on 32 vCPUs (AMD EPYC, Intel Xeon).", "search by a learned potential (OrbMol-v2) plus a model of solvation, 3 runs (10 to 19 atoms): 170 to 451 s each on 16 vCPUs (AMD EPYC, Intel Xeon).", "vibrations by B3LYP-D4 in C-PCM water, in PySCF, 2 runs (17 to 19 atoms): 234 to 304 s each on 16 vCPUs (AMD EPYC).", "relaxation of the lowest candidates by B3LYP-D4 in C-PCM water, in PySCF, 3 runs (2 to 10 atoms): 12 to 149 s each on 4 vCPUs (AMD EPYC, Intel Xeon).", "vibrations by B3LYP-D4 in C-PCM water, in PySCF, 3 runs (2 to 10 atoms): 7 to 75 s each on 4 vCPUs (AMD EPYC, Intel Xeon).", "search by a learned potential (OrbMol-v2) plus a model of solvation, 2 runs (2 to 4 atoms): 11 to 14 s each on 4 vCPUs (AMD EPYC).", "def2-TZVPD single points in PySCF, in four functionals in SMD water, and in ωB97M-V also in C-PCM and a vacuum, 12 runs (2 to 29 atoms): 11 to 990 s each on 4 vCPUs (AMD EPYC, Intel Xeon)."]}